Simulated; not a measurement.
{"step": "Rh(hfac)* → Rh(CF3C(O)CC(CF3)O)* + H*", "abbreviations": {"hfac": "hexafluoroacetylacetonate, C5HO2F6"}, "face": "Rh(211)", "about": "Part of a network of reactions for the thermal atomic layer deposition of Rh on itself. The slab was cut from the crystal at rev-vdW-DF2's lattice (a = 3.811 Å), and is 8.4 Å thick, with its lowest 50% of atoms held. It has (111) terraces three atoms wide, between (100) steps. In rev-vdW-DF2's tests of this slab with Cl, CO and an adatom, a finer k-mesh than the energies' moved an energy of adsorption by up to 0.02 eV (1.3%), a wider cell (where the site was the same) by 0.006 eV (0.4%), and more held layers by 0.03 eV (1.7%), where the percentages are of those energies' mean size. The clean slab has no moment in rev-vdW-DF2, but r²SCAN+rVV10 has a magnetic state that is 2 meV an atom lower, which isn't used.", "method": "Plane-wave PAW DFT in our DFT code. rev-vdW-DF2 made the structures and vibrations, from starts that learned potentials proposed, and r²SCAN+rVV10, optB88-vdW and RPBE are single points on those structures. optB88-vdW is close kin to rev-vdW-DF2, so their agreement shows little, and RPBE has no dispersion, so it binds large fragments too weakly. A star marks what is adsorbed. Each fragment is alone in its cell on a clean face, where a film that grows is crowded and rough. Energies are electronic, with no zero-point energy unless they say so. The slab is Rh120, with its lowest 60 atoms held, in a cell of 1.78 nm² by 25 Å, with a dipole correction. Its k-mesh is 2×2 shifted for structures and 2×2 shifted for energies, which are extrapolated from a Gaussian smearing of 0.2 eV. Each energy had a search for lower electronic states. rev-vdW-DF2's also tested for a magnet, and the other methods have spin only where it found one. Wavenumbers are with the slab held still, so by the reduced mass the stretch of a bond to one of its atoms is too low, by up to about half where that atom is much the lighter. Reactants and products are each at their lowest found, and apart, from runs that aren't among those timed here. Atoms count as bonded within 1.22 times the sum of their covalent radii plus 0.1 Å, and hollows of different stacking aren't told apart.", "search": "The learned potential PET-MAD began 18 scans and 40 guesses with the bonds half made, and refined the lowest, which it also tried at 24 other places. Another learned potential climbed from 32 copies of the lowest tops. DFT tried 4 of the lowest paths, and a lower one may exist. Moves between sites and conformers are taken to be faster than the step. One calculator jumped between all these structures, which is the likely cause of any warning on its trajectory's energy.", "known_errors": ["Against 15 barriers of small molecules on Ru, Rh, Ir and NiAl, derived from measurements (three are those of functionals that match molecular beams, one of them RPBE), the mean absolute error was 0.41 eV (46% of the mean size) in rev-vdW-DF2, 0.50 (55%) in r²SCAN+rVV10, 0.35 (39%) in optB88-vdW and 0.16 (18%) in RPBE. On average rev-vdW-DF2 put the 7 from the gas 0.56 eV (77%) too low, the 5 splittings on the surface 0.29 eV (31%) too low and the 3 recombinations 0.28 eV (22%) too high. In rev-vdW-DF2, 29 differences between them of over 0.2 eV (0.87 on average) were 58% off, and 86% had the right sign. So rev-vdW-DF2 missed our pass mark (0.2 eV and 25%, with differences under 50% off and 85% right in sign). RPBE met it. Trends between faces are barely tested. No measured case had a halogen, a precursor or a large ligand, or was on Mo or a silicide.", "In all 26 whole reactions that were checked against tabulated enthalpies (of metal halides, carbonyls and RuO₄), all four methods put the way from the gaseous precursor to the film too far uphill, by a mean 1.6 to 1.9 eV a molecule (47% to 57% of the mean size). Their spread doesn't show this error, and how it's shared among the steps is unknown.", "A random 162 steps were searched again on PET-MAD alone, about three times as hard and from another seed. In rev-vdW-DF2 its top was over 0.1 eV lower (about 14% of a typical barrier) in 24, and that much higher in 11. Only 10 of the lower ones were converged saddles that lead to the products, and those were at most 0.5 eV lower.", "As a test of the program alone, VASP made r²SCAN+rVV10 single points on the same structures for 1099 steps of smaller fragments without spin. Its barriers differed from our DFT code's by a mean 0.004 eV (0.6% of their mean size), and by at most 0.03."], "outcome": "The top is a saddle that was converged on DFT's forces, with a negative curvature along its mode. DFT relaxations from its two sides gave the structures before and after it. Those could stop at 0.05 eV/Å, so either may be a shelf and no true minimum.", "top_above_the_reactants_eV": {"rev-vdW-DF2": 1.04, "r²SCAN+rVV10": 0.98, "optB88-vdW": 1.15, "RPBE": 1.55, "range": "0.57 eV, 48% of their mean size (0.17 eV without RPBE)"}, "reaction_energy_eV": {"rev-vdW-DF2": 0.05, "r²SCAN+rVV10": 0.08, "optB88-vdW": 0.1, "RPBE": -0.02, "range": "0.12 eV, of values near zero (0.05 eV without RPBE)", "signs": "too near zero to tell"}, "rates": {"about": "By transition-state theory, at kT/h over the highest in free energy of the top and the two sides, with no tunnelling, diffusion or count of equivalent paths. Where two fragments meet, a constant is per site, and is to be multiplied by both coverages. The adsorbate's atoms vibrate harmonically on a rigid slab, with imaginary modes and those under 50 cm⁻¹ raised to that, which understates the entropy of what is loosely bound.", "°C": [200, 300, 400], "forward": {"rev-vdW-DF2_zero_point_change_to_the_top_eV": -0.2, "rev-vdW-DF2_prefactor_over_the_top_at_300_°C_per_s": "3.6e+12", "log10_rate_constant_per_s": {"rev-vdW-DF2": [3.6, 5.2, 6.4], "r²SCAN+rVV10": [4.2, 5.7, 6.8], "optB88-vdW": [2.3, 4.2, 5.5], "RPBE": [-1.9, 0.7, 2.5], "range": [6.1, 5.0, 4.3], "range_without_RPBE": [1.9, 1.5, 1.3]}}, "backward": {"rev-vdW-DF2_zero_point_change_to_the_top_eV": -0.04, "rev-vdW-DF2_prefactor_over_the_top_at_300_°C_per_s": "1.5e+12", "log10_rate_constant_per_s": {"rev-vdW-DF2": [2.1, 3.9, 5.1], "r²SCAN+rVV10": [3.0, 4.7, 5.8], "optB88-vdW": [1.3, 3.2, 4.6], "RPBE": [-4.1, -1.2, 0.8], "range": [7.1, 5.9, 5.0], "range_without_RPBE": [1.7, 1.5, 1.2]}}}, "in_rev-vdW-DF2": {"apart": {"Rh(hfac)*": "Rh to 5 Rh; O to 1 Rh; C to 1 Rh (×2)", "Rh(CF3C(O)CC(CF3)O)*": "Rh to 5 Rh; O to 1 Rh; C to 1 Rh; C to 2 Rh", "H*": "H to 2 Rh"}, "along_the_path": {"before": {"eV_against_the_top_on_the_structures_mesh": -0.87, "parting_C4–H5_Å": 1.1, "bonded": "Rh to 5 Rh; C to 1 Rh (×2); O to 1 Rh"}, "top": {"eV_against_the_top_on_the_structures_mesh": 0.0, "parting_C4–H5_Å": 1.67, "bonded": "Rh to 5 Rh; C to 1 Rh (×2); C to 2 Rh; H to 1 Rh; O to 1 Rh"}, "after": {"eV_against_the_top_on_the_structures_mesh": -0.6, "parting_C4–H5_Å": 2.94, "bonded": "Rh to 5 Rh; C to 1 Rh (×2); C to 2 Rh; H to 2 Rh; O to 1 Rh"}}, "at_the_top": {"bonds_to_the_slab_Å": {"Rh1–Rh(s)": [2.59, 2.59, 2.61, 2.65, 2.69], "C3–Rh(s)": [2.15], "C4–Rh(s)": [2.01, 2.12], "H5–Rh(s)": [1.62], "C6–Rh(s)": [2.22], "O7–Rh(s)": [2.06]}, "own_bonds_Å": {"Rh1–O2": 2.01, "O2–C3": 1.33, "C3–C4": 1.46, "C4–C6": 1.51, "C6–O7": 1.37, "C6–C8": 1.56, "C8–F9": 1.35, "C8–F10": 1.36, "C8–F11": 1.35, "C3–C12": 1.53, "C12–F13": 1.36, "C12–F14": 1.35, "C12–F15": 1.35}, "bader_charge_e": -0.83, "bader_charges_e": {"Rh1": 0.36, "O2": -0.96, "C3": 0.63, "C4": -0.19, "C6": 0.53, "O7": -0.94, "C8": 1.74, "F9": -0.61, "F10": -0.64, "F11": -0.65, "C12": 1.77, "F13": -0.61, "F14": -0.63, "F15": -0.64}, "work_function_eV": {"clean": 5.14, "with_it": 5.61}, "d_band_centre_of_the_bonded_atoms_when_clean_eV": -1.77, "largest_move_of_a_slab_atom_Å": 0.32, "wavenumbers_cm-1": "831i 36 51 53 59 70 89 107 117 140 162 168 212 218 232 262 295 318 384 390 429 459 492 501 509 518 560 572 604 639 668 719 767 837 936 1023 1064 1072 1082 1105 1111 1135 1201 1250 1854", "structure_Å": "Rh1 0.00 0.00 0.77; O2 -0.58 -0.91 2.47; C3 -1.29 -1.98 2.14; C4 -0.70 -3.01 1.28; H5 -1.38 -4.47 1.72; C6 0.79 -3.16 1.05; O7 1.56 -2.03 1.08; C8 1.39 -4.15 2.10; F9 1.16 -3.66 3.34; F10 2.74 -4.27 1.97; F11 0.88 -5.40 2.07; C12 -2.45 -2.25 3.10; F13 -1.96 -2.63 4.31; F14 -3.18 -1.13 3.30; F15 -3.28 -3.23 2.68; Rh(s) -0.25 1.43 -1.38; Rh(s) 0.29 -1.24 -1.49; Rh(s) 2.15 0.54 -0.69; Rh(s) -2.41 0.94 0.03; Rh(s) -1.85 -1.71 0.08; Rh(s) -1.46 -4.44 0.10; Rh(s) 0.82 -3.87 -1.06; Rh(s) 2.69 -2.09 -0.64"}}, "notes": ["Whatever has over nine atoms other than H is in a wider cell than the rest. Each energy is taken against its own cell's clean slab."], "run_times": ["a search for a fragment's poses with the learned potential PET-MAD (135 atoms): 1,429 s on 16 vCPUs (AMD EPYC).", "a search for a step's saddles with the learned potential PET-MAD (135 atoms): 2,555 s on 16 vCPUs (Intel Xeon).", "rev-vdW-DF2 search for a saddle and its ends in our DFT code, with the learned potential PET-MAD choosing the steps, 2 runs (135 atoms): 1,965 to 2,667 s each on 16 vCPUs (AMD EPYC).", "rev-vdW-DF2 relaxation of a slab in our DFT code (120 atoms): 124 s on 16 vCPUs (AMD EPYC).", "rev-vdW-DF2 single point on a slab in our DFT code, with a search for lower electronic states, 3 runs (120 to 135 atoms): 351 to 678 s each on 16 vCPUs (AMD EPYC, Intel Xeon).", "r²SCAN+rVV10 single point on a slab in our DFT code, with a search for lower electronic states, 2 runs (120 to 135 atoms): 295 to 376 s each on 16 vCPUs (AMD EPYC, Intel Xeon).", "optB88-vdW single point on a slab in our DFT code, with a search for lower electronic states, 2 runs (120 to 135 atoms): 85 to 103 s each on 16 vCPUs (AMD EPYC).", "RPBE single point on a slab in our DFT code, with a search for lower electronic states, 2 runs (120 to 135 atoms): 174 to 187 s each on 16 vCPUs (Intel Xeon).", "searches for saddles and their ends with a learned potential, and not DFT (135 atoms): 31 s on one shared H100.", "rev-vdW-DF2 force constants of an adsorbate by finite differences in our DFT code, 3 runs (135 atoms): 3,391 to 3,716 s each on 16 vCPUs (AMD EPYC, Intel Xeon)."]}